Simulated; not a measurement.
{"formula": "GaSb", "space_group": "F-43m", "property": "a dopant's or impurity's charge states, levels and formation energy", "of": {"defect": "Br on Sb's site"}, "series": ["Guests on Sb's site in GaSb (F-43m)", "Br on Sb's site in different crystals"], "results": {"r²SCAN+rVV10": {"method": {"name": "r²SCAN+rVV10 supercell at one k-point, searched from several starting structures in PBEsol, corrected for its size, and set against HSE06's band edges, with the energies of the states that are stable or nearly so from a larger supercell of 128 atoms at four k-points", "program": "VASP 6.6.1 for the supercells and the alignment of the band edges, and our DFT code for the host's permittivities, gap in HSE06 and competing phases, with our own scripts for the search, the relaxations and the size correction", "known_error": "As it's run here, against 16 measured levels of s and p elements on a site (12 in Si or Ge), this method was 0.09 eV off on average, or 7% of the gap (34% at worst), where guessing mid-gap is 31% off. That passed our mark. It gave no value for 2 more. The tests of the method as it's run here weren't blind: the calculation, and our rules for which values count, were refined after results on those cases had been seen, though nothing was fitted to them. Formation energies were checked only for 8 interstitial 3d metals in Si, and were 0.43 eV (16%) from measured ones on average, and mostly too low.", "formation_energies": "They are VASP's, all lowered by 0.04 eV, which is our DFT code's difference from it on single points at a charge of +2, each with its own elements. That is because VASP's PAW files here are lighter."}, "values": {"host_band_gap_in_HSE06_eV": 0.88, "stable_charges": null, "transition_levels": [{"charges": "+2/+1", "above_valence_band_eV": 0.62, "below_conduction_band_eV": 0.26}, {"charges": "+1/0", "above_valence_band_eV": null, "below_conduction_band_eV": null}], "formation_energy_with_fermi_level_at_valence_band_top_eV": {"+2": 1.13, "+1": 1.75, "0": null}, "formation_energy_with_fermi_level_in_mid_gap_eV": null, "growth_for_these_energies": {"favours_the_defect": "most", "chemical_potentials_from_elements_at_0_K_eV": {"Br": -1.3, "Sb": -0.42}, "in_equilibrium_with": ["elemental Ga", "solid Ga₃Br₅ (structure from our own calculations)"]}, "unpaired_electrons": {"+2": 0, "+1": 1, "0": 0}, "capture_of_a_carrier": {"check_of_the_relaxation_energy": {"method": "r²SCAN+rVV10 in VASP, on its own structures, corrected for each cell's size", "in_the_first_supercell_at_one_k_point_eV": 0.15, "in_128_atoms_with_four_k_points_eV": 0.09, "note": "If the defect's level is nearly degenerate, those four can hide a real Jahn–Teller distortion, and that cell's value may itself be too low."}, "doubt": "In r²SCAN+rVV10 a larger supercell with four k-points makes the relaxation energy 40% lower. If the defect's level is nearly degenerate, those four can hide a real Jahn–Teller distortion, and that cell's value may itself be too low. Neither cell's value is known to be right. This capture's own is the first cell's, so it and the distance, Huang–Rhys factor, barrier and emission that go with it can't be trusted. The zero-phonon line doesn't depend on it.", "charge_before": 1, "captures": "hole", "zero_phonon_line_eV": 0.62, "relaxation_energy_eV": 0.15, "mean_phonon_energy_meV": 18, "huang_rhys_factor": null, "classical_barrier_to_nonradiative_capture_eV": null, "emission_peak_if_radiative_eV": null, "emission_width_at_300_K_eV": null}}, "bader_charges": {"method": "Bader's partition of r²SCAN+rVV10's density in our DFT code, on VASP's structures and spins, in units of e. They are usually much smaller than formal charges.", "by_the_cell's_charge": {"+2": {"guest": -0.58, "atom_that_it_replaces": -0.37, "nearest_neighbours": [{"element": "Ga", "count": 4, "mean_charge": 0.49, "in_the_perfect_crystal": 0.37}]}, "+1": {"guest": -0.57, "atom_that_it_replaces": -0.37, "nearest_neighbours": [{"element": "Ga", "count": 4, "mean_charge": 0.44, "in_the_perfect_crystal": 0.37}]}, "0": {"guest": -0.57, "atom_that_it_replaces": -0.37, "nearest_neighbours": [{"element": "Ga", "count": 4, "mean_charge": 0.41, "in_the_perfect_crystal": 0.37}]}}}, "second_code": {"method": "Our DFT code repeated the stable states in r²SCAN+rVV10 as single points on VASP's structures and spins, with its own PAW files and its own energies of the elements. It then searched each for a lower electronic state, with the spin free and the atoms held. The structures, the band edges, any change in a larger supercell and any hydrogen-like estimate are taken from the first calculation, so those aren't checked.", "levels_above_valence_band": {"(+2/+1)": {"VASP_eV": 0.62, "dft_eV": 0.66, "difference_as_percent_of_the_gap": 3.8}}, "search_by_charge": {"+2": "It found no state more than 0.05 eV lower.", "+1": "It found no state more than 0.05 eV lower.", "0": "It found no state more than 0.05 eV lower."}}, "g0w0": {"method": "Our DFT code ran G₀W₀ from r²SCAN, without spin–orbit coupling, on the host's own cell, with a k-mesh of 4×4×4, and on the defect's closed shells, with the supercell's 54 sites and one k-point. A closed shell's quasiparticle gives the level with the atoms held, and our own code corrects that for the cell's size, taking its charge as a point. VASP's energy of the relaxation that follows is added where an electron leaves, and subtracted where one arrives. A level that takes several electrons at once is the mean of its steps. These levels weren't converged in the cell's size or checked against measurements, and a d or f level can depend strongly on the functional from which G₀W₀ starts.", "host's_gap_eV": 0.86, "levels": {"(+2/+1)": {"r²SCAN+rVV10's_level_as_percent_of_HSE06's_gap": 71, "G₀W₀'s_level_above_its_valence_band_eV": 0.75, "as_percent_of_its_gap": 87, "steps": [{"from_charge": 2, "to_charge": 1, "G₀W₀'s_level_with_the_atoms_held_eV": 0.69, "r²SCAN+rVV10's_relaxation_energy_eV": 0.08, "change_in_a_larger_supercell_eV": 0.15}]}}}}, "HSE06": {"method": {"name": "HSE06 supercell at one k-point, with the atoms relaxed from where r²SCAN+rVV10 left them after a search in PBEsol, and corrected for its size, with r²SCAN+rVV10's changes of energy in a larger supercell of 128 atoms at four k-points", "program": "Our DFT code, after the semilocal runs in VASP 6.6.1, with our own scripts for the search, the relaxations and the size correction", "known_error": "As it's run here, against 18 measured levels of s and p elements on a site (13 in Si or Ge), this method was 0.08 eV off on average, or 9% of the gap (36% at worst), and mostly too high, where guessing mid-gap is 32% off. That passed our mark. The tests of the method as it's run here weren't blind: the calculation, and our rules for which values count, were refined after results on those cases had been seen, though nothing was fitted to them."}, "values": {"host_band_gap_eV": 0.88, "stable_charges": null, "transition_levels": [{"charges": "+2/+1", "above_valence_band_eV": 0.72, "below_conduction_band_eV": 0.16}, {"charges": "+1/0", "above_valence_band_eV": null, "below_conduction_band_eV": null}], "capture_of_a_carrier": {"check_of_the_relaxation_energy": {"method": "r²SCAN+rVV10 in VASP, on its own structures, corrected for each cell's size", "in_the_first_supercell_at_one_k_point_eV": 0.15, "in_128_atoms_with_four_k_points_eV": 0.09, "note": "If the defect's level is nearly degenerate, those four can hide a real Jahn–Teller distortion, and that cell's value may itself be too low."}, "doubt": "In r²SCAN+rVV10 a larger supercell with four k-points makes the relaxation energy 40% lower. If the defect's level is nearly degenerate, those four can hide a real Jahn–Teller distortion, and that cell's value may itself be too low. Neither cell's value is known to be right. This capture's own is the first cell's, so it and the distance, Huang–Rhys factor, barrier and emission that go with it can't be trusted. The zero-phonon line doesn't depend on it.", "charge_before": 1, "captures": "hole", "zero_phonon_line_eV": 0.72, "relaxation_energy_eV": 0.15, "mean_phonon_energy_meV": 18, "huang_rhys_factor": null, "classical_barrier_to_nonradiative_capture_eV": null, "emission_peak_if_radiative_eV": null, "emission_width_at_300_K_eV": null}}}, "DD-RSH-CAM": {"method": {"name": "DD-RSH-CAM supercell at one k-point, with the atoms relaxed from where r²SCAN+rVV10 left them after a search in PBEsol, and corrected for its size, with r²SCAN+rVV10's changes of energy in a larger supercell of 128 atoms at four k-points", "program": "Our DFT code, after the semilocal runs in VASP 6.6.1, with our own scripts for the search, the relaxations and the size correction", "known_error": "As it's run here, against 16 measured levels of s and p elements on a site (13 in Si or Ge), this method was 0.10 eV off on average, or 10% of the gap (42% at worst), and mostly too high, where guessing mid-gap is 31% off. That passed our mark. It gave no value for 2 more. The tests of the method as it's run here weren't blind: the calculation, and our rules for which values count, were refined after results on those cases had been seen, though nothing was fitted to them."}, "values": {"host_band_gap_eV": 1.01, "stable_charges": null, "transition_levels": [{"charges": "+2/+1", "above_valence_band_eV": 0.66, "below_conduction_band_eV": 0.35}, {"charges": "+1/0", "above_valence_band_eV": null, "below_conduction_band_eV": null}], "capture_of_a_carrier": {"check_of_the_relaxation_energy": {"method": "r²SCAN+rVV10 in VASP, on its own structures, corrected for each cell's size", "in_the_first_supercell_at_one_k_point_eV": 0.15, "in_128_atoms_with_four_k_points_eV": 0.09, "note": "If the defect's level is nearly degenerate, those four can hide a real Jahn–Teller distortion, and that cell's value may itself be too low."}, "doubt": "In r²SCAN+rVV10 a larger supercell with four k-points makes the relaxation energy 40% lower. If the defect's level is nearly degenerate, those four can hide a real Jahn–Teller distortion, and that cell's value may itself be too low. Neither cell's value is known to be right. This capture's own is the first cell's, so it and the distance, Huang–Rhys factor, barrier and emission that go with it can't be trusted. The zero-phonon line doesn't depend on it.", "charge_before": 1, "captures": "hole", "zero_phonon_line_eV": 0.66, "relaxation_energy_eV": 0.13, "mean_phonon_energy_meV": 19, "huang_rhys_factor": null, "classical_barrier_to_nonradiative_capture_eV": null, "emission_peak_if_radiative_eV": null, "emission_width_at_300_K_eV": null}}}}, "agreement": "This defect has no settled list of stable charges in r²SCAN+rVV10, HSE06 or DD-RSH-CAM, so the functionals aren't compared on those, or on whether it has donor or acceptor levels. The one level that can be compared is (+2/+1): r²SCAN+rVV10, HSE06 and DD-RSH-CAM put it 70%, 82% and 65% of the way up their gaps, and differ by 17% of the gap. Levels that aren't settled in r²SCAN+rVV10, HSE06 and DD-RSH-CAM are left out of this comparison, and may differ more. These results aren't independent: the hybrids start from r²SCAN+rVV10's structures and spins, or from each other's, and try no other charge, and r²SCAN+rVV10 takes HSE06's band edges.", "explaining_quantities": {"about": "These are for the first supercell, and the charges that came out stable, except those whose energy is only an estimate. Each functional relaxes from the last one's structure, and stops once it's predicted to gain under 8 meV more (16 in r²SCAN, after its first step), so distances may be a few hundredths of an Å off its own minimum, or still the last one's. One k-point can split bonds that should be equal, by as much as 6% for a soft centre in a narrow gap, and so a splitting of that size doesn't show a real distortion. A guest's move off its site may be false too. Orbitals are Kohn–Sham ones at the supercell's one k-point, which misses the band edges, and count from that functional's own valence-band top with no correction for the cell's charge, so they aren't transition levels. The nearest atoms needn't all be bonded.", "host_band_edges_on_r²SCAN+rVV10's_structure_with_the_mean_potentials_aligned": {"r²SCAN+rVV10": {"valence_band_top_eV": 0.0, "conduction_band_bottom_eV": 0.5}, "HSE06": {"valence_band_top_eV": -0.2, "conduction_band_bottom_eV": 0.67}}, "host_static_permittivity_in_r²SCAN_principal_values": [16.3, 16.3, 16.3], "r²SCAN+rVV10": {"moments_and_shares": "within VASP's atomic spheres", "nearest_atoms_of_the_replaced_atom_Å": {"Ga": [2.64, 2.64, 2.64, 2.64]}, "by_charge": {"+2": {"is_settled": false, "no_atom_moved_in_this_functional": true, "nearest_atoms_Å": {"Ga": [2.78, 2.83, 2.91, 2.98]}, "guest_off_its_site_Å": 0.1, "largest_move_of_a_host_atom_Å": 0.27, "the_cell's_moment_μB": 0, "highest_filled_orbital": {"eV": -0.29, "percent_on_the_guest": 1}, "lowest_empty_orbital": {"eV": 0.59, "percent_on_the_guest": 11}}, "+1": {"is_settled": false, "no_atom_moved_in_this_functional": true, "nearest_atoms_Å": {"Ga": [2.73, 2.76, 2.84, 2.86]}, "guest_off_its_site_Å": 0.09, "largest_move_of_a_host_atom_Å": 0.16, "the_cell's_moment_μB": 1, "moment_on_the_guest_μB": 0.06, "highest_filled_orbital": {"eV": 0.45, "percent_on_the_guest": 12}, "lowest_empty_orbital": {"eV": 0.72, "percent_on_the_guest": 11}}, "0": {"is_settled": false, "no_atom_moved_in_this_functional": true, "nearest_atoms_Å": {"Ga": [2.7, 2.72, 2.72, 2.77]}, "guest_off_its_site_Å": 0.04, "largest_move_of_a_host_atom_Å": 0.1, "the_cell's_moment_μB": 0, "highest_filled_orbital": {"eV": 0.55, "percent_on_the_guest": 12}, "lowest_empty_orbital": {"eV": 1.12, "percent_on_the_guest": 5}}}}, "HSE06": {"moments_and_shares": "Hirshfeld's and Voronoi's, in our DFT code", "nearest_atoms_of_the_replaced_atom_Å": {"Ga": [2.64, 2.64, 2.64, 2.64]}, "by_charge": {"+2": {"is_settled": false, "nearest_atoms_Å": {"Ga": [2.79, 2.84, 2.94, 3.01]}, "guest_off_its_site_Å": 0.09, "largest_move_of_a_host_atom_Å": 0.3, "the_cell's_moment_μB": 0, "highest_filled_orbital": {"eV": -0.36, "percent_on_the_guest": 1}, "lowest_empty_orbital": {"eV": 1.01, "percent_on_the_guest": 10}}, "+1": {"is_settled": false, "nearest_atoms_Å": {"Ga": [2.74, 2.77, 2.86, 2.88]}, "guest_off_its_site_Å": 0.1, "largest_move_of_a_host_atom_Å": 0.17, "the_cell's_moment_μB": 1, "moment_on_the_guest_μB": 0.11, "highest_filled_orbital": {"eV": 0.61, "percent_on_the_guest": 10}, "lowest_empty_orbital": {"eV": 1.12, "percent_on_the_guest": 10}}, "0": {"is_settled": false, "nearest_atoms_Å": {"Ga": [2.71, 2.73, 2.73, 2.78]}, "guest_off_its_site_Å": 0.03, "largest_move_of_a_host_atom_Å": 0.11, "the_cell's_moment_μB": 0, "highest_filled_orbital": {"eV": 0.73, "percent_on_the_guest": 10}, "lowest_empty_orbital": {"eV": 1.53, "percent_on_the_guest": 5}}}}, "DD-RSH-CAM": {"moments_and_shares": "Hirshfeld's and Voronoi's, in our DFT code", "nearest_atoms_of_the_replaced_atom_Å": {"Ga": [2.64, 2.64, 2.64, 2.64]}, "by_charge": {"+2": {"is_settled": false, "no_atom_moved_in_this_functional": true, "nearest_atoms_Å": {"Ga": [2.78, 2.83, 2.91, 2.98]}, "guest_off_its_site_Å": 0.1, "largest_move_of_a_host_atom_Å": 0.27, "the_cell's_moment_μB": 0, "highest_filled_orbital": {"eV": -0.32, "percent_on_the_guest": 1}, "lowest_empty_orbital": {"eV": 0.96, "percent_on_the_guest": 10}}, "+1": {"is_settled": false, "no_atom_moved_in_this_functional": true, "nearest_atoms_Å": {"Ga": [2.73, 2.76, 2.84, 2.86]}, "guest_off_its_site_Å": 0.09, "largest_move_of_a_host_atom_Å": 0.16, "the_cell's_moment_μB": 1, "moment_on_the_guest_μB": 0.11, "highest_filled_orbital": {"eV": 0.59, "percent_on_the_guest": 10}, "lowest_empty_orbital": {"eV": 1.07, "percent_on_the_guest": 10}}, "0": {"is_settled": false, "no_atom_moved_in_this_functional": true, "nearest_atoms_Å": {"Ga": [2.7, 2.72, 2.72, 2.77]}, "guest_off_its_site_Å": 0.04, "largest_move_of_a_host_atom_Å": 0.1, "the_cell's_moment_μB": 0, "highest_filled_orbital": {"eV": 0.7, "percent_on_the_guest": 10}, "lowest_empty_orbital": {"eV": 1.52, "percent_on_the_guest": 6}}}}}, "structure": {"host": {"relaxed_in": "r²SCAN+rVV10", "relaxed_by": "our DFT code", "cell": {"a": 6.105}, "sites": [["Ga", "4a", 0, 0, 0], ["Sb", "4c", 0.25, 0.25, 0.25]], "starting_structure": "a calculated one from the Materials Project"}, "defect_in_r²SCAN+rVV10": {"supercell_vectors_Å": [[9.157, 0.0, -9.157], [0.0, 9.157, -9.157], [9.157, 9.157, 0.0]], "the_16_nearest_atoms_from_the_guest_by_charge_Å": {"+2, not settled": [["Ga", -1.65, -1.55, -1.62], ["Ga", 1.67, -1.55, 1.69], ["Ga", 1.66, 1.76, -1.62], ["Ga", -1.67, 1.79, 1.7], ["Sb", 0.04, -2.98, -3.04], ["Sb", -3.06, -2.98, 0.07], ["Sb", 3.06, -2.98, -0.01], ["Sb", -0.04, -2.98, 3.09], ["Sb", 3.06, 0.05, -3.04], ["Sb", -3.07, 0.15, -3.04], ["Sb", -3.07, 0.06, 3.1], ["Sb", 3.08, 0.15, 3.1], ["Sb", -0.05, 3.16, -3.05], ["Sb", -3.08, 3.16, -0.03], ["Sb", 3.08, 3.16, 0.08], ["Sb", 0.06, 3.17, 3.11]], "+1, not settled": [["Ga", -1.6, -1.53, -1.59], ["Ga", 1.62, -1.53, 1.62], ["Ga", 1.62, 1.7, -1.6], ["Ga", -1.61, 1.71, 1.63], ["Sb", 0.04, -2.98, -3.04], ["Sb", -3.05, -2.98, 0.06], ["Sb", 3.07, -2.97, -0.02], ["Sb", -0.02, -2.97, 3.08], ["Sb", -3.05, 0.13, -3.04], ["Sb", 3.07, 0.08, -3.04], ["Sb", -3.05, 0.08, 3.08], ["Sb", 3.07, 0.13, 3.08], ["Sb", -0.01, 3.16, -3.04], ["Sb", -3.06, 3.16, 0.0], ["Sb", 3.07, 3.16, 0.04], ["Sb", 0.03, 3.16, 3.09]], "0, not settled": [["Ga", 1.53, -1.62, 1.52], ["Ga", -1.64, 1.52, 1.55], ["Ga", 1.56, 1.52, -1.63], ["Ga", -1.6, -1.61, -1.6], ["Sb", 3.02, 0.0, 3.01], ["Sb", -0.06, 3.04, 3.01], ["Sb", 3.02, 3.04, -0.05], ["Sb", -0.05, -3.07, 3.03], ["Sb", 3.03, -3.07, -0.06], ["Sb", -0.01, 3.05, -3.07], ["Sb", -3.08, 3.05, -0.01], ["Sb", -3.08, -3.07, 0.01], ["Sb", 0.01, -3.07, -3.08], ["Sb", -3.08, 0.01, -3.07], ["Sb", -3.1, -0.02, 3.05], ["Sb", 3.06, -0.02, -3.1]]}}}, "notes": {"on all the methods": ["Charges from +2 to 0 were calculated, in a supercell of 54 atoms whose images lie 12.9 Å apart. There, at one mean-value k-point, away from Γ, VASP relaxed 32 defect structures with PBEsol, and then, with r²SCAN+rVV10, the best at each charge that the defect held. A relaxation stops, often at its first step in the second functional, once it is predicted to gain under 4 meV more in the first or 8 meV in the second (16 after its first step), and that gain is counted. One that runs out of steps may have up to 50 meV left. The size correction (after Kumagai and Oba) uses a static permittivity of 16.3. Across a direct gap of only 0.53 eV that permittivity may be too large, and so the correction too small. Of the structures in PBEsol, 20 began from random distortions, at charges of +2, +1 and 0, and one of these came to no usable end. Where PBEsol left other forms near the best there, the lowest few were relaxed in r²SCAN+rVV10 too. That stage found no clearly lower state that is counted. Since the first supercell's size can decide between close structures, two more of them, at a charge of +2, were relaxed in r²SCAN+rVV10 in a larger one too. No clearly lower state came of that.", "No run was made at a negative charge, since the search stops where PBEsol shows no level of the defect's own for more electrons, so such a state isn't ruled out.", "Only the nearest neighbours are listed, so longer bonds may be left out.", "Every value leaves out spin–orbit coupling, which in r²SCAN+rVV10 narrows the host's gap by 0.22 eV (42%).", "The host was relaxed with its symmetry kept. On a coarser k-mesh that both codes took, VASP's gap with the supercell's PAW files differs from our DFT code's in HSE06 by +0.007 eV (+0.8%), and in DD-RSH-CAM by +0.060 eV (+5.9%). The conduction-band bottom is set by our DFT code's gap, so depths below it from VASP's cells would change by as much against VASP's own.", "DD-RSH-CAM's share of exact exchange comes from the electronic permittivity in r²SCAN, and wasn't made self-consistent. Fitted to the screening in the random-phase approximation on r²SCAN's bands, its inverse range is 1.16 Å⁻¹.", "The search can still miss a lower structure. In 91 settled defects of a random sample, twelve further random starting structures at each charge that they held lowered the least energy at some Fermi level by over 0.1 eV in 11, in r²SCAN's first supercell. The median of those falls was 0.4 eV (17% of the gap), and the largest 1.9 eV. Counting unstable charges too, 27 of 424 states fell by over 0.1 eV. This record's values include no such further random structures.", "To scale any error here, 0.1 eV is 11% of this crystal's gap in HSE06. The tests and other runs of ours that the methods' notes cite mostly used earlier builds of the programs."], "on r²SCAN+rVV10": ["Aligned by the mean electrostatic potential, HSE06's valence-band top lies 0.20 eV below r²SCAN+rVV10's, and its conduction-band bottom 0.18 eV above r²SCAN+rVV10's, whose gap is 0.50 eV with the supercell's settings. Unless it is said below, a deep level stays put while those edges move, so its depth changes by that edge's shift.", "With r²SCAN+rVV10, VASP also relaxed the states that are stable or nearly so in a larger supercell, of 128 atoms whose images lie 17.3 Å apart, and corrected them likewise. That changed their energies by −0.01 eV at +2 and +0.14 eV at +1. In that cell they and the perfect crystal were last relaxed with four k-points in place of one, which by itself changed their energies by up to 0.05 eV. One more state was run in that cell, but at a charge of 0, a carrier that was held in the first cell didn't stay localised there by our test, which can be too strict, so its energy is less sure. The results include those changes, while the structures and the relaxation that follows a capture are the first cell's. Any other charge takes the change of the nearest one that was repeated. Counting from the valence-band top, the first cell alone gave (+2/+1) at 0.47 eV; (+1/0) at 0.78 eV. Not all of that is settled. A still larger cell might move (+2/+1) by up to as much again, either way.", "At a charge of +2, it has 4 Ga at 2.78 to 2.98 Å, where Sb had 4 Ga at 2.64 Å. At a charge of +1, with one unpaired electron and 54% of the atoms' spin on three Ga and one Br, it has 4 Ga at 2.73 to 2.86 Å, where Sb had 4 Ga at 2.64 Å. At a charge of 0, it has 4 Ga at 2.70 to 2.77 Å, where Sb had 4 Ga at 2.64 Å.", "At a charge of +1 the defect can capture a hole from the valence-band top, which frees 0.62 eV. The atoms then move, by 1.9 amu^½ Å in mass-weighted distance, and give 0.15 eV to phonons. Of that relaxation, 0.04 eV is the correction for the cell's size, mostly for the ions' polarisation beyond it. The motion and its forces are only those within the cell. By the forces that set off that motion, the phonons' mean energy is 18 meV. Any error in HSE06's gap passes into these energies. In our tests of an earlier version of this method in GaN, emission peaks were 0.15 to 0.9 eV too low, or 4 to 26% of its gap. In r²SCAN+rVV10 a larger supercell with four k-points makes the relaxation energy 40% lower. If the defect's level is nearly degenerate, those four can hide a real Jahn–Teller distortion, and that cell's value may itself be too low. Neither cell's value is known to be right. This capture's own is the first cell's, so it and the distance, Huang–Rhys factor, barrier and emission that go with it can't be trusted. The zero-phonon line doesn't depend on it.", "At a charge of 0 the larger supercell gave no usable energy for its lowest state, so that charge's energy and levels aren't settled. That charge may be the lowest in mid-gap, so the energy there isn't settled.", "These numbers aren't settled, and are only for information. The charges that came out stable are +2, +1 and 0. With the Fermi level at the valence-band top, the formation energy came out at 2.53 eV at a charge of 0. Counted from the valence-band top, the runs put the level (+1/0) at 0.78 eV. In mid-gap the formation energy came out at 2.01 eV.", "Br₂ is taken as no richer than at 1000 K and 1 bar, and all else is at 0 K.", "The chemical potentials rest on energies at 0 K in r²SCAN+rVV10, by our DFT code, of the elements, the host and any competing phases, each relaxed within its symmetry and searched for lower magnetic states in small cells. Those phases were picked from lists of known and predicted crystals by earlier calculations and learned potentials' estimates, so one may have been missed. Unmeasured cells that seem to be only the host with a little of the guest weren't counted.", "The potentials depend on a compound of which our lists have no measured structure. If it isn't really so stable, the defect would usually cost less."], "on HSE06": ["Our DFT code then relaxed the perfect cell and three of the defect's structures in HSE06, on the same lattice but without dispersion forces. The perfect cell's atoms hardly moved. The valence-band top is the perfect cell's highest level, moved by HSE06's step from its k-point to the true top, and the gap of 0.9 eV is HSE06's by our DFT code.", "The study in r²SCAN has these doubts. At a charge of 0 the larger supercell gave no usable energy for its lowest state, so that charge's energy and levels aren't settled. That charge may be the lowest in mid-gap, so the energy there isn't settled. The hybrid started only from its structures, so a level beside a charge of 0 isn't settled here either.", "At each structure's end our DFT code searched for a lower electronic state, with the net spin free. The atoms were held in that search, so it can miss a state that is lower only once they have moved. For the states that count it found none more than 0.03 eV lower.", "With r²SCAN+rVV10, VASP also relaxed the states that are stable or nearly so in a larger supercell, of 128 atoms whose images lie 17.3 Å apart, and corrected them likewise. That changed their energies by −0.01 eV at +2 and +0.14 eV at +1. In that cell they and the perfect crystal were last relaxed with four k-points in place of one, which by itself changed their energies by up to 0.05 eV. One more state was run in that cell, but at a charge of 0, a carrier that was held in the first cell didn't stay localised there by our test, which can be too strict, so its energy is less sure. HSE06 wasn't run in that cell, and its energies at those charges are given the same changes. A still larger cell might move a level by up to as much again, either way. Any other charge takes the change of the nearest one that was repeated.", "As the Fermi level rises through the gap, the defect's charge seems to go from +2 to +1, then 0. (+2/+1) lies 0.72 eV above the valence-band top and 0.16 eV below the conduction-band bottom. (+1/0) isn't settled, and came out 0.85 eV above the valence-band top and 0.03 eV below the conduction-band bottom. No negative state was found to be stable in the gap.", "Counting from the valence-band top, the study from r²SCAN+rVV10's energies, in the same gap, has (+2/+1) at 0.62 eV; (+1/0) at 0.78 eV. Not all of that study's levels are settled.", "At a charge of +2, it has 4 Ga at 2.79 to 3.01 Å, where Sb had 4 Ga at 2.64 Å. At a charge of +1, with one unpaired electron and 47% of the atoms' spin on three Ga and one Br, it has 4 Ga at 2.74 to 2.88 Å, where Sb had 4 Ga at 2.64 Å. At a charge of 0, it has 4 Ga at 2.71 to 2.78 Å, where Sb had 4 Ga at 2.64 Å.", "The defect's own relaxation in HSE06 gained 0.01 eV at +2, 0.01 eV at +1 and 0.01 eV at 0.", "At a charge of +1 the defect can capture a hole from the valence-band top, which frees 0.72 eV. The atoms then move, by 2.0 amu^½ Å in mass-weighted distance, and give 0.15 eV to phonons. Of that relaxation, 0.04 eV is the correction for the cell's size, mostly for the ions' polarisation beyond it. The motion and its forces are only those within the cell. By the forces that set off that motion, the phonons' mean energy is 18 meV. Any error in HSE06's gap passes into these energies. This hybrid's light, as it's calculated here, wasn't checked against measurement. In r²SCAN+rVV10 a larger supercell with four k-points makes the relaxation energy 40% lower. If the defect's level is nearly degenerate, those four can hide a real Jahn–Teller distortion, and that cell's value may itself be too low. Neither cell's value is known to be right. This capture's own is the first cell's, so it and the distance, Huang–Rhys factor, barrier and emission that go with it can't be trusted. The zero-phonon line doesn't depend on it."], "on DD-RSH-CAM": ["Our DFT code then relaxed the perfect cell and three of the defect's structures in DD-RSH-CAM, on the same lattice but without dispersion forces. The perfect cell's atoms hardly moved. The valence-band top is the perfect cell's highest level, moved by DD-RSH-CAM's step from its k-point to the true top, and the gap of 1.0 eV is DD-RSH-CAM's by our DFT code. DD-RSH-CAM's share of exact exchange falls from 100% at short range to 7% at long range, which is the inverse of the crystal's electronic permittivity, and is half way between at 0.4 Å.", "The study in r²SCAN has these doubts. At a charge of 0 the larger supercell gave no usable energy for its lowest state, so that charge's energy and levels aren't settled. That charge may be the lowest in mid-gap, so the energy there isn't settled. The hybrid started only from its structures, so a level beside a charge of 0 isn't settled here either.", "At each structure's end our DFT code searched for a lower electronic state, with the net spin free. The atoms were held in that search, so it can miss a state that is lower only once they have moved. For the states that count it found none more than 0.03 eV lower.", "With r²SCAN+rVV10, VASP also relaxed the states that are stable or nearly so in a larger supercell, of 128 atoms whose images lie 17.3 Å apart, and corrected them likewise. That changed their energies by −0.01 eV at +2 and +0.14 eV at +1. In that cell they and the perfect crystal were last relaxed with four k-points in place of one, which by itself changed their energies by up to 0.05 eV. One more state was run in that cell, but at a charge of 0, a carrier that was held in the first cell didn't stay localised there by our test, which can be too strict, so its energy is less sure. DD-RSH-CAM wasn't run in that cell, and its energies at those charges are given the same changes. A still larger cell might move a level by up to as much again, either way. Any other charge takes the change of the nearest one that was repeated.", "As the Fermi level rises through the gap, the defect's charge seems to go from +2 to +1, then 0. (+2/+1) lies 0.66 eV above the valence-band top and 0.35 eV below the conduction-band bottom. (+1/0) isn't settled, and came out 0.80 eV above the valence-band top and 0.21 eV below the conduction-band bottom. No negative state was found to be stable in the gap.", "Counting from the valence-band top, the study from r²SCAN+rVV10's energies, in HSE06's gap of 0.9 eV, has (+2/+1) at 0.62 eV; (+1/0) at 0.78 eV. That puts (+2/+1) 0.26 eV and (+1/0) 0.10 eV below HSE06's conduction-band bottom. Not all of that study's levels are settled.", "At a charge of +2, it has 4 Ga at 2.78 to 2.98 Å, where Sb had 4 Ga at 2.64 Å. At a charge of +1, with one unpaired electron and 47% of the atoms' spin on three Ga and one Br, it has 4 Ga at 2.73 to 2.86 Å, where Sb had 4 Ga at 2.64 Å. At a charge of 0, it has 4 Ga at 2.70 to 2.77 Å, where Sb had 4 Ga at 2.64 Å.", "The defect's own relaxation in DD-RSH-CAM gained 0.00 eV at +2, 0.00 eV at +1 and 0.00 eV at 0.", "At a charge of +1 the defect can capture a hole from the valence-band top, which frees 0.66 eV. The atoms then move, by 1.9 amu^½ Å in mass-weighted distance, and give 0.13 eV to phonons. Of that relaxation, 0.04 eV is the correction for the cell's size, mostly for the ions' polarisation beyond it. The motion and its forces are only those within the cell. By the forces that set off that motion, the phonons' mean energy is 19 meV. Any error in DD-RSH-CAM's gap passes into these energies. This hybrid's light, as it's calculated here, wasn't checked against measurement. In r²SCAN+rVV10 a larger supercell with four k-points makes the relaxation energy 40% lower. If the defect's level is nearly degenerate, those four can hide a real Jahn–Teller distortion, and that cell's value may itself be too low. Neither cell's value is known to be right. This capture's own is the first cell's, so it and the distance, Huang–Rhys factor, barrier and emission that go with it can't be trusted. The zero-phonon line doesn't depend on it."]}, "run_times": ["HSE06 single point, with a search for lower states, in our DFT code, 2 runs (54 atoms): 140 to 175 s each on 8 vCPUs (AMD EPYC, Intel Xeon).", "HSE06 relaxation, with a search for lower states, in our DFT code, 4 runs (54 atoms): 77 to 948 s each on 8 vCPUs (AMD EPYC, Intel Xeon).", "HSE06 band edges of the host in our DFT code (2 atoms): 7 s on 16 vCPUs (AMD EPYC).", "DD-RSH-CAM single point, with a search for lower states, in our DFT code, 2 runs (54 atoms): 191 to 216 s each on 8 vCPUs (AMD EPYC, Intel Xeon).", "DD-RSH-CAM relaxation, with a search for lower states, in our DFT code, 4 runs (54 atoms): 134 to 560 s each on 8 vCPUs (AMD EPYC, Intel Xeon).", "DD-RSH-CAM band edges of the host in our DFT code (2 atoms): 6 s on 16 vCPUs (AMD EPYC).", "HSE06 single point of a reference in our DFT code, 2 runs (2 to 4 atoms): 9 to 18 s each on 8 vCPUs (AMD EPYC).", "r²SCAN+rVV10 single point, with a search for lower states, in our DFT code, 4 runs (54 atoms): 44 to 110 s each on 8 vCPUs (AMD EPYC, Intel Xeon).", "r²SCAN+rVV10 single point of a reference in our DFT code, 2 runs (2 to 4 atoms): 4 to 5 s each on 8 vCPUs (AMD EPYC, Intel Xeon).", "G₀W₀ of the host in our DFT code (2 atoms): 26 s on 16 vCPUs (Intel Xeon).", "G₀W₀ of a doped supercell in our DFT code, 2 runs (54 atoms): 128 to 134 s each on 16 vCPUs (Intel Xeon)."]}